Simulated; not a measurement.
{"film": "amorphous In–Zn oxide (In:Zn = 5:1)", "defect": "an oxygen vacancy", "method": "Plane-wave PAW DFT in VASP 6.6.1, with the potentials In_d, Ga_d_GW, Zn, O and H, at 450 eV, in a periodic amorphous cell of about 72 metal atoms, made self-consistent at the one k-point (¼, ¼, ¼). Each run begins with a rough one in PBEsol, which in a charged cell gives a BRMIX warning, as it starts from neutral atoms. Every run is a single point at a structure that r²SCAN relaxed in our DFT code, in a cell that a learned potential had quenched. A defect's structure is a minimum from a search about one site. It needn't be the lowest there, nor its charge the stable one. The cell has one defect for about 100 O, and a uniform background cancels any charge. Its O are matched to the perfect film's by the least movement, which also names any vacant site, and a distance from the defect is from the nearest of that site and its H. The O K edge is the absorption of X-rays by one O's 1s electron, in the dipole approximation, as the mean of three polarisations. The cell is made self-consistent, without spin, with a whole 1s electron or half of one taken from that O and from the cell, in the meta-GGA r²SCAN or LAK. With that density held, the empty levels are found at four special k-points. A line's energy is its level, plus the cost in total energy of the whole hole in the same functional, plus one constant for each method, which puts crystalline ZnO's highest peak at 537.6 eV, the median of seven published spectra, which span 1.1 eV. Lines are Gaussians, 1 eV wide at half height, and there are no vibrations or excitations of a second electron. Everything is for 528 to 548 eV. The edge is where the cross-section first reaches 0.25 Mb, the mean energy is weighted by it, and a peak is a maximum that stands out by 3% of the highest. An initial-state shift is the depth of r²SCAN's 1s level with no hole, less the mean in the perfect cell. For that, the levels of the half of the atoms that lie furthest from the defect are aligned with the perfect cell's. The O is the hydroxyl's, or at a vacancy the one within 4 Å whose level the vacancy changes most, up or down. It's compared with the O at the same site of the perfect film. A film's spectrum would be the mean over all its O. The initial-state shifts aren't corrected for the charged defect's periodic images or background. In, Ga and Zn count as bonded to O within 2.65, 2.35 and 2.5 Å, and to H within 2.45, 2.2 and 2.25, and H to O within 1.3.", "film's_making": "The film is modelled by 7 cubic, periodic and stoichiometric cells of 174 atoms, with no surface and no hydrogen of their own. A learned potential cooled each from a melt, at 30 K/ps from 1,900 to 700 K, at no pressure. Most compositions were cooled more slowly, but those like this one then tend to crystallise. 1 more of this film's cells was dropped for beginning to crystallise. r²SCAN relaxed the cells to zero pressure, though a cube keeps a shear stress of about 1 GPa, and aged them: it put a vacancy (neutral, and +2) or a proton at each O, or a hydride beside each metal atom, relaxed, undid that and relaxed again, and kept any form that was over 0.04 eV lower with no O–O or metal–metal bond. A wider search can still find lower ones. A sputtered or ALD film isn't made so, and its structure may differ.", "known_errors": "At three sites in r²SCAN with a whole hole, a 3×3×3 mesh in place of the four k-points changed the cross-section by 1% on average, and moved the edge and peaks by at most 0.1 eV, though a faint peak can come or go. No larger cell was tried, and no second code has repeated a spectrum.", "lab_check": "Six measured peaks of crystalline β-Ga₂O₃, In₂O₃ and Mg(OH)₂ were compared with our nearest ones. On the scale that we had fixed beforehand, from the highest peaks of ZnO and MgO, r²SCAN's with a whole hole were 1.0 eV off on average, or 30% of the peaks' spacing, which misses our bar of 15%. That matched different peaks of MgO, so after seeing the spectra we set the scale here on ZnO alone. On it the miss is 0.5 eV (15%) with a whole hole in either functional, which is no fresh test. Half a hole does as well on the oxides, but gives no separate first peak in the hydroxide. The heights weren't checked, and we found no measured spectrum of a film like these or of a defect.", "series": "O K edges: oxygen vacancies in amorphous In–Zn oxide (In:Zn = 5:1)", "cell": {"name": "cell 2, site 84", "atoms_with_no_defect": "In60 Zn12 O102", "side_Å": 13.31, "film's_density_g/cm³": 6.63}, "charge": "+2", "metals_about_the_vacant_site_in_the_perfect_film": "In2Zn", "atoms_within_4_Å_of_the_defect_or_described_below,_by_their_numbers_in_this_cell,_xyz_in_Å": "the vacant site: 0.00 0.00 0.00; O 141: 0.79 1.47 -0.61; O 125: 0.99 -0.71 1.48; In 34: -1.21 -1.28 0.83; Zn 61: -0.85 0.91 -1.58; In 24: 2.20 -0.02 -0.31; O 113: -2.38 -0.06 -0.42; O 90: -0.52 -2.80 -0.39; In 10: 0.42 0.80 2.89; O 127: -1.55 -0.26 2.64; O 102: -0.30 0.18 -3.22; In 47: -0.16 3.22 0.32; O 131: -1.73 2.61 -1.02; O 132: 0.57 2.69 2.16; O 158: 3.16 -1.89 -0.39; O 98: 2.88 -0.01 -2.41; In 46: -3.55 1.70 0.10; O 154: -2.54 2.45 1.80", "about_this_form": ["This form is a minimum in r²SCAN, but not in HSE06. Relaxing it in HSE06 in our DFT code led to another structure, with a move of 0.6 Å. All values here, HSE06's included, are at r²SCAN's structure."], "O": "atom 125", "is": "the most changed O within 4 Å", "neighbours_(and_how_many_O_each_metal_has)": "In at 2.14 Å (6 O), In at 2.21 Å (5 O), In at 2.27 Å (5 O), In at 2.36 Å (5 O)", "from_the_defect_Å": 1.92, "in_the_perfect_film": "In at 2.09 Å (5 O), In at 2.13 Å (5 O), In at 2.20 Å (6 O), In at 2.28 Å (5 O)", "moved_from_there_Å": 1.09, "initial-state_shift_in_r²SCAN_eV": 0.57, "of_which_the_change_from_the_perfect_film_eV": 0.52, "absorption_in_the_perfect_film": {"cross-section_in_Mb_at_every_0.5_eV_from_528_eV": {"r²SCAN, whole hole": "0.00 0.00 0.00 0.00 0.01 0.05 0.14 0.31 0.62 0.96 1.09 0.89 0.60 0.46 0.39 0.39 0.45 0.51 0.57 0.62 0.70 0.79 0.90 0.89 0.77 0.64 0.55 0.53 0.50 0.42 0.38 0.39 0.37 0.33 0.29 0.27 0.26 0.28 0.31 0.34 0.36", "r²SCAN, half a hole": "0.00 0.00 0.00 0.01 0.03 0.09 0.18 0.37 0.66 1.00 1.18 1.00 0.72 0.53 0.45 0.48 0.53 0.57 0.60 0.65 0.75 0.92 1.03 1.01 0.94 0.83 0.78 0.74 0.61 0.50 0.48 0.48 0.45 0.40 0.35 0.31 0.31 0.33 0.34 0.37 0.41", "LAK, whole hole": "0.00 0.00 0.00 0.00 0.02 0.06 0.15 0.33 0.64 0.94 1.02 0.83 0.58 0.46 0.39 0.38 0.44 0.49 0.54 0.59 0.66 0.77 0.86 0.84 0.72 0.60 0.53 0.53 0.51 0.43 0.39 0.38 0.36 0.33 0.29 0.28 0.27 0.29 0.32 0.33 0.35"}, "peaks_in_eV_(and_Mb)": {"r²SCAN, whole hole": "532.9 (1.09), 539.2 (0.91)", "r²SCAN, half a hole": "533.0 (1.18), 539.1 (1.03)", "LAK, whole hole": "532.9 (1.03), 539.2 (0.87)"}, "edge_eV": {"r²SCAN, whole hole": 531.36, "r²SCAN, half a hole": 531.23, "LAK, whole hole": 531.31}, "mean_energy_eV": {"r²SCAN, whole hole": 538.41, "r²SCAN, half a hole": 538.53, "LAK, whole hole": 538.44}}, "absorption_with_the_defect": {"cross-section_in_Mb_at_every_0.5_eV_from_528_eV": {"r²SCAN, whole hole": "0.00 0.00 0.00 0.00 0.01 0.03 0.09 0.26 0.58 1.05 1.44 1.34 0.90 0.62 0.55 0.54 0.55 0.51 0.51 0.54 0.57 0.63 0.68 0.63 0.52 0.46 0.42 0.37 0.36 0.34 0.33 0.32 0.33 0.33 0.32 0.29 0.27 0.29 0.31 0.32 0.33", "r²SCAN, half a hole": "0.00 0.00 0.00 0.01 0.02 0.07 0.17 0.32 0.59 1.01 1.45 1.47 1.15 0.86 0.72 0.72 0.69 0.64 0.63 0.64 0.71 0.82 0.85 0.77 0.66 0.58 0.50 0.49 0.46 0.41 0.38 0.38 0.39 0.39 0.35 0.32 0.32 0.34 0.34 0.34 0.37", "LAK, whole hole": "0.00 0.00 0.00 0.00 0.01 0.03 0.10 0.28 0.61 1.07 1.41 1.29 0.87 0.62 0.56 0.55 0.53 0.49 0.48 0.51 0.55 0.60 0.65 0.61 0.51 0.44 0.40 0.35 0.34 0.34 0.33 0.32 0.33 0.34 0.31 0.28 0.27 0.29 0.32 0.33 0.34"}, "peaks_in_eV_(and_Mb)": {"r²SCAN, whole hole": "533.1 (1.47), 539.0 (0.68)", "r²SCAN, half a hole": "533.2 (1.53), 538.9 (0.86)", "LAK, whole hole": "533.1 (1.43), 539.0 (0.65)"}, "edge_eV": {"r²SCAN, whole hole": 531.47, "r²SCAN, half a hole": 531.3, "LAK, whole hole": 531.44}, "mean_energy_eV": {"r²SCAN, whole hole": 537.85, "r²SCAN, half a hole": 537.89, "LAK, whole hole": 537.85}}, "change_from_the_perfect_film_eV": {"edge": {"r²SCAN, whole hole": 0.11, "r²SCAN, half a hole": 0.07, "LAK, whole hole": 0.13}, "mean energy": {"r²SCAN, whole hole": -0.56, "r²SCAN, half a hole": -0.63, "LAK, whole hole": -0.59}}, "run_times": ["r²SCAN ground state, with core levels and field gradients, in VASP, 2 runs (173 to 174 atoms): 627 to 718 s each on 16 vCPUs (AMD EPYC).", "r²SCAN single point with a core hole, and its absorption at that density, in VASP, 2 runs (173 to 174 atoms): 2,201 to 2,628 s each on 16 vCPUs (AMD EPYC).", "r²SCAN single point with half a core hole, and its absorption at that density, in VASP, 2 runs (173 to 174 atoms): 1,724 to 1,859 s each on 16 vCPUs (Intel Xeon).", "LAK single point with a core hole, and its absorption at that density, in VASP, 2 runs (173 to 174 atoms): 1,901 to 2,485 s each on 16 vCPUs (AMD EPYC).", "LAK ground state, with core levels and field gradients, in VASP, 2 runs (173 to 174 atoms): 980 to 1,116 s each on 16 vCPUs (AMD EPYC)."]}